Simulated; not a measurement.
{"formula": "TbAsS", "space_group": "Pnma", "property": "plasma frequency and Fermi velocity", "method": {"name": "r²SCAN", "program": "Our DFT code and BoltzTraP2 26.3.1", "known_error": "In our tests on 28 metals, its plasma frequencies missed the measured ones by 13% in the median and were mostly too high, most of all in the magnets Fe and FeSn, at 1.7 and 2.6 times the measured."}, "notes": ["The remaining notes are on the crystal's structure and ground state.", "Tb is calculated as trivalent, with its 4f electrons held in the core, so their moment and levels are left out. Its PAW file is pslibrary's, regenerated with an added f projector that was set by agreement with VASP."], "caution": "Some of these results are doubtful; see the notes after them.", "values": {"plasma_frequency_eV": null, "rms_fermi_velocity_1e5_m_per_s": null, "resistivity_times_mean_free_path_1e-16_ohm_m2": null}, "structure": {"cell": {"a": 17.026, "b": 3.822, "c": 3.862}, "sites": [["Tb", "4c", 0.1456, 0.25, 0.2336], ["As", "4c", 0.0015, 0.25, 0.7145], ["S", "4c", 0.313, 0.25, 0.2363]], "relaxed_in": "r²SCAN", "starting_structure": "a calculated one from the Open Quantum Materials Database"}, "ground_state": {"method": "r²SCAN", "program": "our DFT code", "energy_above_hull_meV_per_atom": 0, "magnetic_order_without_4f_moments": "none"}, "notes_on_the_results": {"notes": ["The sums over the Fermi surface are at 300 K, without spin–orbit coupling. The plasma frequency is Drude's, unscreened. All electrons are taken to have one mean free path λ, which isn't calculated. Correlations that make electrons heavier are left out. The figures below failed a check, so they are only a guide, and aren't given as values.", "The plasma frequency is 0.73 eV along b, 0.43 along c and 0.08 along a, with a root mean square of 0.49. The root-mean-square velocity is 5.51 × 10⁵ m/s. On their own k-mesh, these sums have 0.006 states per eV and atom at the Fermi level.", "The resistivity times λ is 639 × 10⁻¹⁶ Ω m² along b, 1300 along c and 32000 along a, with a harmonic mean of 1300. A product of over 999 isn't given as a value, since it is only rough, and the k-mesh's noise can make it far too low.", "With under 0.02 states per eV and atom at the Fermi level the sums are unsure, since the k-meshes may miss or misjudge such small pockets of carriers. The valence and conduction bands overlap by next to nothing, if at all, so the number of carriers depends strongly on the temperature.", "These figures aren't settled: between the two densest k-meshes that were used, the lowest, the middle and the highest plasma frequency differ by 0.01, 0.08 and 0.09 eV, and their root mean square by 13%.", "A plasma frequency under 0.2 eV may be mostly the k-mesh's noise.", "These figures fail our check of the slopes at some points, where the interpolated ones are about 7% too shallow.", "The remaining notes are on the crystal's structure and ground state.", "Only estimates put some other structures of this formula higher, so one may still be lower. They rest on stored DFT results in VASP's r²SCAN, shifted by a fit to the scale of our DFT code's r²SCAN. Only the shift depends on structures that a learned potential relaxed.", "The ground state's bands, in r²SCAN, touch or overlap only slightly, and that functional can close a real gap."]}, "run_times": {"this_property": ["Our DFT code, r²SCAN single point with band energies, 26 runs (12 atoms, 98 k-points): from 9 s (bands at 70 k-points) to 71 s (bands at 1,576 k-points) on 16 vCPUs (AMD EPYC), summing to 17 min.", "BoltzTraP2, band interpolation and Boltzmann transport, 5 runs (12 atoms): from 5 s (6 bands, 166 irreducible k-points) to 65 s (6 bands, 2,664 irreducible k-points) on 4 vCPUs (AMD EPYC), summing to 90 s.", "BoltzTraP2, band interpolation and Boltzmann transport, 2 runs (12 atoms, 6 bands): 2.6 min (6,900 irreducible k-points) and 12 min (14,176 irreducible k-points) on 32 vCPUs.", "Together these used 12 vCPU-hours."]}}